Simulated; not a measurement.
{"series": "A radical breaks one of a surface atom's bonds (the surface: Si₀.₅Ge₀.₅(100)-(2×1), with one Cl on each dimer atom; the site: 3; the bond: to *Ge (a back bond); the atom's end groups: Cl; the atom's bonds to the solid: 3; the atom that the radical attacks: the reacting one)", "what_changes": "the etchant", "about": "These values are gathered from the members' own records, and the series may have further members that aren't given here. A pair of members is compared in the methods that have both. The methods disagree on it if two put it in opposite orders, each by more than any stated margin, and it's otherwise too close to tell if one is within that margin. Signs are counted likewise. A percentage is null where the mean size is within the margin. Agreement between methods doesn't show that they're right.", "quantities": [{"quantity": "the reaction energy, in eV", "methods_and_checks": ["Plane-wave PAW DFT on slabs in VASP 6.6.1, with no zero-point terms. A learned potential proposed the structures, r²SCAN+rVV10 converged them, and any other method is a single point on those. For five abstractions of H from silanes and germane by H or Br atoms in the gas, whose measured activation energies are 0.03 to 0.22 eV, r²SCAN+rVV10 and HSE06-D3(BJ) gave no barrier, and CCSD(T) on r²SCAN+rVV10's paths was 67% too low, so all missed our mark. The highest step of one atom's removal didn't predict the measured activation energies of eight whole etches of Si and SiO₂, and missed our mark. Three of those, all by halogens or their atoms, had a stage for which no path to a stable product was found, and the other five were off by 0.8 eV on average (about 80%). These checks, and any counts of repeated searches, are from calculations in our DFT code, another code. The quickest 26 of 28 steps that were searched afresh in both codes had the same sort of outcome, though in one a search found only a part of the path. Their r²SCAN+rVV10 barriers and other energies differed by a mean 0.018 eV (under 2%), and by at most 0.05 eV but for two reaction energies (0.13 and 0.28 eV), whose searches probably found different products. The other 2 weren't compared. RPBE has no dispersion term, so can put a state that dispersion binds, as it does a large adsorbed molecule, far too high. The methods' agreement is therefore also counted without it. A value “on a cluster” is a hybrid's on the slab, corrected to the named method on a cluster that is cut from it, and so isn't independent of that hybrid's."], "members": [{"member": "Cl", "note": "Its own record lists a doubt. It's to the lowest product found, which is at another bond or site than the path. The path's own is -1.30 eV in r²SCAN+rVV10.", "r²SCAN+rVV10": -1.45, "HSE06-D3(BJ)": -1.36, "rev-vdW-DF2": -1.57, "RPBE": -0.84}, {"member": "H", "note": "Its own record lists a doubt. It's to the lowest product found. The path's own is -0.97 eV in r²SCAN+rVV10.", "r²SCAN+rVV10": -1.02, "HSE06-D3(BJ)": -0.92, "rev-vdW-DF2": -1.17, "RPBE": -0.81}], "agreement": {"margin": 0.03, "all methods but RPBE": {"on_each_member's_sign": {"agree": 2, "disagree": 0}, "on_each_pair's_order": {"agree": 1, "disagree": 0}}, "all methods": {"on_each_member's_sign": {"agree": 2, "disagree": 0}, "on_each_pair's_order": {"agree": 0, "disagree": 0, "too_close_to_tell": 1}}, "HSE06-D3(BJ) against r²SCAN+rVV10": {"on_each_member's_sign": {"agree": 2, "disagree": 0}, "on_each_pair's_order": {"agree": 1, "disagree": 0}, "mean_difference": 0.095, "mean_absolute_difference_as_percent_of_the_mean_size": 7.7, "mean_absolute_difference_in_changes_between_members_as_percent_of_their_mean_size": 2.3}, "rev-vdW-DF2 against r²SCAN+rVV10": {"on_each_member's_sign": {"agree": 2, "disagree": 0}, "on_each_pair's_order": {"agree": 1, "disagree": 0}, "mean_difference": -0.135, "mean_absolute_difference_as_percent_of_the_mean_size": 10.9, "mean_absolute_difference_in_changes_between_members_as_percent_of_their_mean_size": 7.0}, "RPBE against r²SCAN+rVV10": {"on_each_member's_sign": {"agree": 2, "disagree": 0}, "on_each_pair's_order": {"agree": 0, "disagree": 0, "too_close_to_tell": 1}, "mean_difference": 0.41, "mean_absolute_difference_as_percent_of_the_mean_size": 33.2, "mean_absolute_difference_in_changes_between_members_as_percent_of_their_mean_size": 93.0}}}]}